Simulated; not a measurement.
{"formula": "BeSiAs2", "space_group": "I-42d", "property": "quasiparticle band gap", "method": {"name": "G₀W₀ from r²SCAN, without phonons or spin–orbit coupling, but for the values that name the coupling", "program": "dft", "known_error": "In our tests on 44 semiconductors without heavy atoms, none an oxide, G₀W₀ from r²SCAN missed the measured band gap by 0.15 eV on average, and was more often too wide."}, "notes": ["Those differ slightly, which adds to the error of any difference between the runs, and can by itself fail a check.", "For the gap with spin–orbit coupling, each band edge is moved as the coupling moves it in r²SCAN.", "The DFT code gives the quasiparticle levels, and our own scripts extrapolate them in plane waves and k-points and interpolate them onto a denser mesh of k-points.", "Coordinates of k are in the reciprocal axes of the conventional cell."], "values": {"band_gap_eV": 1.92, "gap_type": "indirect, but nearly direct", "valence_top_at": "Γ", "conduction_bottom_at": "near k = (0.06, 0, 1)", "least_direct_gap_eV": 1.96, "least_direct_gap_at": "Γ", "numerical_error_eV": 0.07, "quasiparticle_weight_at_valence_top": 0.79, "quasiparticle_weight_at_conduction_bottom": 0.8, "gap_between_the_same_states_in_r²SCAN_eV": 1.33, "gap_between_the_same_states_with_bare_exchange_eV": 6.4, "band_gap_with_spin_orbit_eV": 1.82, "least_direct_gap_with_spin_orbit_eV": 1.87}, "structure": {"cell": {"a": 5.334, "c": 10.646}, "sites": [["Be", "4a", 0, 0, 0], ["Si", "4b", 0, 0, 0.5], ["As", "8d", 0.2331, 0.25, 0.125]], "relaxed_in": "r²SCAN", "starting_structure": "a calculated one from the Materials Project"}, "ground_state": {"method": "r²SCAN", "program": "dft", "energy_above_hull_meV_per_atom": 0, "band_gap_eV": 1.32, "magnetic_order": "none"}, "notes_on_the_results": {"notes": ["Other k-points, in another valley or along a flat band, lie so near an edge in energy that whether the gap is direct is too close to tell. Taken at face value, the conduction band is 0.04 eV higher at Γ than at a point near k = (0.06, 0, 1).", "On 75 k-points, with the screening and the empty bands cut off at 100 eV, G₀W₀'s gap is an unconverged 1.70 eV. Extrapolating the mesh, from 32 and 75 points, changes that by 0.00 eV. Extrapolating the basis, by runs with harder PAW files and cutoffs of up to 260 eV on a coarser mesh, and by a remainder that is fitted to higher cutoffs in small cells, changes it by +0.22 eV. An edge lies between the mesh's points, where the correction is interpolated. The numerical error is about ±0.07 eV, mostly from the basis."]}, "run_times": {"this_property": ["G₀W₀@r²SCAN quasiparticle energies with their ground state, 3 runs (8 atoms, 380 bands, 100 eV screening cutoff): from 8 s (4 k-points) to 44 s (75 k-points) on 4 vCPUs (AMD EPYC), summing to 79 s.", "G₀W₀@r²SCAN quasiparticle energies with their ground state, 3 runs (8 atoms, 4 k-points): from 49 s (408 bands, 105 eV screening cutoff) to 12 min (1,480 bands, 260 eV screening cutoff) on 4 vCPUs (AMD EPYC), summing to 14 min.", "r²SCAN single point with band energies, 2 runs (8 atoms, 75 k-points): 7 s (bands at 2 k-points) and 8 s (bands at 16 k-points) on 4 vCPUs (AMD EPYC).", "r²SCAN+SOC single point with band energies (8 atoms, 75 k-points, with a search for the band edges over many further k-points): 12 s on 16 vCPUs (AMD EPYC).", "Together these used 66 vCPU-minutes."]}}